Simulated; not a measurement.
{"formula": "CrNi5Pd2", "space_group": "I4/mmm", "property": "magnetic ground state among collinear orders", "method": {"name": "r²SCAN", "program": "dft", "known_error": "On metals of V to Ni other than oxides and halides in our tests, it told rightly whether a magnet has a net moment or is an antiferromagnet in 82 of 96, made strong magnets' net moments 14% too large on average, and gave moments to 13 of 22 that have no magnetic order. Its competing phases and elements may have used any of our builds. Put on one zero, their energies agreed within 0.13 meV per atom in nine of ten, but about one magnetic run in fifty ended in another state."}, "notes": ["The moments are spins alone, and a site's is that within a sphere whose radius is about 0.4 of its atom's shortest bond.", "A label such as Ni1 counts that element's sites, in the structure's order.", "Moments that are too large can reverse the polarisation's sign, as they do in iron.", "r²SCAN puts the magnetic metals Cr, Fe and Co too low in energy beside many of their compounds, so one that has been made can seem unstable, most of all where that element is among its competing phases.", "In our tests r²SCAN made most magnetic metals' net moments too large, a few by over half. A weak moment can be several times too large, and even a large one may not be real."], "caution": "Some of these results are doubtful; see the notes after them.", "structure": {"cell": {"a": 3.65, "c": 14.362}, "sites": [["Cr", "2a", 0, 0, 0], ["Ni", "2b", 0, 0, 0.5], ["Ni", "8g", 0, 0.5, 0.1173], ["Pd", "4e", 0, 0, 0.2525]], "relaxed_in": "r²SCAN", "starting_structure": "a calculated one from the Alexandria database"}, "values": {"magnetic_order": "ferromagnetic", "kind_of_order_is_decided_in_this_method": false, "net_moment_μB_per_formula_unit": 5.42, "magnetisation_T": 0.66, "site_moments_μB": {"Cr": 2.42, "Ni1": 0.6, "Ni2": 0.56, "Pd": 0.16}, "spin_polarisation_at_fermi_level_percent": -2, "list_of_orders": [{"order": "parallel spins", "energy_meV_per_magnetic_atom": 0}, {"order": "spins opposed in all of the Cr–Cr pairs at 3.65 Å and half at 7.63 Å", "energy_meV_per_magnetic_atom": 3.0}, {"order": "spins opposed in none of the Cr–Cr pairs at 3.65 Å and half at 7.63 Å", "energy_meV_per_magnetic_atom": 5.4}, {"order": "parallel spins on Cr with Ni1 and Ni2 opposed", "energy_meV_per_magnetic_atom": 10.9}]}, "ground_state": {"method": "r²SCAN", "program": "dft", "energy_above_hull_meV_per_atom": 114}, "notes_on_the_results": {"notes": ["By their coarse meshes of k-points, the list's energies can be several meV off.", "The polarisation is averaged over about 0.1 eV, and is negative since it favours the minority spin.", "The magnetic order is undecided, since the lowest states are too close to rank with confidence. One of them has a net moment of 2.9 μB per formula unit, and the values are for another.", "This is the lowest state found from seven collinear starts. The list's distances and energies, per Cr or Ni atom, are from rougher runs with fewer k-points, on the structure relaxed from parallel spins. With the two compared states relaxed and with the full k-points, the best other state lies 3.4 meV per Cr or Ni atom higher. The list leaves out further states, from +15.1 up."]}}